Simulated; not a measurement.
{"title": "H₂O breaking the Si–N back bond of (*N)₃SiF, on β-Si₃N₄(10-10) with 4.5 NH₂ and 4.5 NH per nm²", "sort": "cleavage of a back bond", "process": "chemical etching, by neutral molecules or atoms in a vacuum, with no ions, light or solvent", "equation": "(*N)₃SiF + H₂O(g) → (*N)₂SiF(OH) + *NH", "notation": "A star marks an atom that is bound to the rest of the solid, a dot a dangling bond, and (g) one molecule or atom in the gas.", "surface": "β-Si₃N₄(10-10) with 4.5 NH₂ and 4.5 NH per nm². On the reacting Si atom, F took the place of NH₂.", "molecules": ["H₂O, water"], "series": [{"series": "A molecule breaks one of a surface atom's bonds (the proton's relay: none; the surface: β-Si₃N₄(10-10) with 4.5 NH₂ and 4.5 NH per nm²; the site: 1; the bond: to *N (a back bond); the atom's end groups: F; the atom's bonds to the solid: 3)", "what_changes": "the etchant", "here": "H₂O"}, {"series": "A molecule breaks one of a surface atom's bonds (the etchant: H₂O; the proton's relay: none; the surface: β-Si₃N₄(10-10) with 4.5 NH₂ and 4.5 NH per nm²; the site: 1; the bond: to *N (a back bond); the atom's bonds to the solid: 3)", "what_changes": "the atom's end groups", "here": "F"}, {"series": "A molecule breaks one of a surface atom's bonds (the etchant: H₂O; the proton's relay: none; the atom's end groups: F; the atom's bonds to the solid: 3; the kind of bond: one to the solid)", "what_changes": "the surface and its site, and where an atom has unlike bonds the one that breaks", "here": "β-Si₃N₄(10-10) with 4.5 NH₂ and 4.5 NH per nm²; site 1; (*N)₃SiF; bond to *N (a back bond)"}, {"series": "A molecule breaks one of a surface atom's bonds (the etchant: H₂O; the proton's relay: none; the surface: β-Si₃N₄(10-10) with 4.5 NH₂ and 4.5 NH per nm²; the site: 1; the atom's end groups at first: F; the kind of bond: one to the solid; the earlier steps' gas: HF)", "what_changes": "the number of earlier steps on that atom", "here": "0, (*N)₃SiF, bond to *N (a back bond)"}], "method": {"slab": "The slab was cut from the bulk crystal, with six planes of Si. Its lowest layers are held at the bulk's places, and their cut bonds are capped with H. Its top was annealed with the learned potential PET-MAD-S 1.6, and r²SCAN+rVV10 then chose among several forms. For this record DFT relaxed all but the 48 held atoms of the slab's 118 (Si₃₆N₅₃H₂₈F), in a periodic cell of 11.56 by 11.56 Å at 98° (1.32 nm²) that is 25 Å high. The cell's sides and the held atoms' places were set beforehand, with our DFT code, another plane-wave PAW code.", "dft": "Plane-wave PAW DFT in VASP 6.6.1, with a cutoff of 500 eV, the Γ point alone, Gaussian smearing of 0.01 eV and a dipole correction. Each gas is one molecule in a box, at the same cutoff. The PAW datasets are VASP's F_GW_new, H_GW, N_GW_new, O_GW_new and Si, whose projectors are applied in real space on slabs. Structures were converged on r²SCAN+rVV10's own forces, to 0.03 eV/Å unless a doubt says otherwise, by our optimiser, in which a learned potential only chooses the next point. Each energy is then a single point from a fresh start, with its total moment held at a whole number. Where a closed shell on a slab had orbitals that polarise easily, or a narrow gap, a start with opposed moments was tried too, and a triplet if that won, if the gap was narrow or, in r²SCAN+rVV10, if one atom had filled and empty levels close together. A molecule with a small gap was tried at other total moments. Other methods began from r²SCAN+rVV10's moments, and on a slab kept an open shell's total. The lowest state is given, and that search can miss a lower one. The values in HSE06-D3(BJ), rev-vdW-DF2 and RPBE are such single points on r²SCAN+rVV10's structures, and not those methods' own minima or saddles. RPBE has no dispersion term, so can put a state that dispersion binds, as it does a large adsorbed molecule, far too high. Short launches in RPBE start each run, seed its spins, and print the charges of r²SCAN+rVV10's orbitals, which they then hold still. Their energies and forces, of which VASP can warn, aren't used. HSE06's exact exchange is on VASP's coarser grid (PRECFOCK = Fast), which by an estimate puts about 1% of such cases off by 0.02 to 0.05 eV, or over 10% of a small value.", "search": "Paths were searched with the potential PET-MAD (PET-MAD-S 1.6, learned from r²SCAN without spin), with D3(BJ) added. From 3 choices of reacting atoms it relaxed 169 poses with the bonds half made, tried to climb from 27 of them to saddles, and drove the bonds from 42 other starts, and found 42 paths, repeats included. 5 of the lowest paths were then tried in DFT. The record gives one that runs downhill from the gas if there is one, and otherwise the lowest, preferring those without side reactions. Each saddle has a negative curvature in DFT, and was followed down on both sides. A lower path, or another reaction altogether, may exist. Any barrier between the gas and the path's start wasn't searched for in DFT. Beside those counts, a second search from 33 new starts, with another learned potential, offered DFT no further path. The lowest product was also sought by a second search, from new starts.", "clusters": "A value “on a cluster” is the slab's in HSE06-D3(BJ), plus the named method's less HSE06-D3(BJ)'s on H12FN3OSi3, which is cut from each structure around the reacting atoms, with H on its 10 cut bonds. A gas is its own cluster. Those runs are PySCF's, all-electron and scalar-relativistic (X2C), with density fitting and no counterpoise correction. The functionals are in x2c-TZVPPall with added diffuse functions, and the VV10 and rVV10 terms are evaluated on densities that were converged without them. CCSD(T) is on restricted Hartree–Fock orbitals in x2c-TZVPPall, with a frozen core, and without the empty natural orbitals that MP2 and HSE06 hardly fill. MP2 adds those orbitals and the step to x2c-QZVPPall with diffuse functions, without extrapolating. Whatever the cluster leaves out, such as most of a molecule's binding by dispersion, stays the hybrid's. In six steps of deposition, ωB97M-V's values on a cluster lay a mean 0.07 eV (6%) from its values on the whole slab in our DFT code, mostly binding more, and 0.19 eV (25%) for one adsorption.", "zero_point_terms": "They are harmonic, from the vibrations of 10 atoms at and around the reacting bonds, with all the others held. DFT's are from central differences of 0.03 Å, which soften the turning of an X–H, so that a free H₂'s or HF's reads up to about 200i cm⁻¹. "}, "known_errors": ["Where 17 saddles from the same search were set against experiments, mostly for small molecules on silicon and metals, r²SCAN+rVV10's energy from the gas was off by 0.38 eV on average (70% of their mean size), and too low in 16. Against seven measured activation energies of eliminations from silanes, halodisilanes and germanes in the gas, r²SCAN+rVV10 with zero-point terms was off by 0.18 eV on average (8%), and missed our mark on the changes between like reactions (0.28 eV off, or about 100% of their mean size). On those molecules ωB97M-V (7%) and CCSD(T) (5%) met our marks. The highest step of one atom's removal didn't predict the measured activation energies of eight whole etches of Si and SiO₂, and missed our mark. Three of those, all by halogens or their atoms, had a stage for which no path to a stable product was found, and the other five were off by 0.8 eV on average (about 80%). These checks, and any counts of repeated searches, are from calculations in our DFT code, another code. The quickest 26 of 28 steps that were searched afresh in both codes had the same sort of outcome, though in one a search found only a part of the path. Their r²SCAN+rVV10 barriers and other energies differed by a mean 0.018 eV (under 2%), and by at most 0.05 eV but for two reaction energies (0.13 and 0.28 eV), whose searches probably found different products. The other 2 weren't compared.", "In a random 44 steps with a whole barrier, a harder search from another seed moved that by a mean 0.04 eV (3%), and lowered no highest saddle by over 0.05 eV, but in two it found only a barrier 0.3 or 0.5 eV (5 or 48%) higher. Of eight with a partial or stray path, it lowered one by 1.05 eV (75% of those barriers' mean). Of 11 with no barrier, it gave a saddle in one. ", "Energies are electronic ones, extrapolated to no smearing, with no zero-point, thermal or entropy terms and no spin–orbit coupling. They hold for this slab and coverage, and the slab's size wasn't varied for this case."], "reacting_bonds": {"mechanism_searched": "The reacting Si atom gains OH, and the N atom from which it parts gains H.", "site_and_mechanism": "directly", "bonds_to_form": ["Si79–O119", "N69–H120"], "bonds_to_break": ["O119–H120", "Si79–N69"]}, "outcome": "The path reached no stable product. The atoms had to be dragged into the product's bonding, and fell out of it when they were let go. Any saddle among the states only leads to an intermediate on the way. But a separate search did find a product that holds, to which no path is given.", "values": [{"quantity": "barrier", "definition": "The path reached no stable product, so the barrier is unknown.", "eV": null}, {"quantity": "adsorption energy", "definition": "The energy of the path's start less that of the reactants apart. It's negative where the gas binds, before it reacts. Only places near the reacting sites were searched.", "eV": {"r²SCAN+rVV10": -0.67, "CCSD(T) on a cluster": -0.63, "HSE06-D3(BJ)": -0.65, "rev-vdW-DF2": -0.65, "RPBE": -0.31, "ωB97M-V on a cluster": -0.64}, "agreement": "The slab's 3 methods with dispersion agree on the sign, and span 0.02 eV, or 3% of r²SCAN+rVV10's value. RPBE, without dispersion, has the same sign as r²SCAN+rVV10.", "zero_point_term_to_add_eV": {"r²SCAN+rVV10": 0.08}}, {"quantity": "reaction energy to the lowest product found", "definition": "The same equation's energy, to the lowest product of a separate search over sites and conformers, which a learned potential proposed and DFT relaxed. No path to that product was calculated. Its route or site: directly. In it N65 is bonded to H120, Si59 and Si58; Si79 is bonded to F118, O119, N67 and N69; O119 is bonded to H121 and Si79; H120 is bonded to N65.", "eV": {"r²SCAN+rVV10": -0.4, "HSE06-D3(BJ)": -0.26, "rev-vdW-DF2": -0.35, "RPBE": 0.1}, "agreement": "The slab's 3 methods with dispersion agree on the sign, and span 0.14 eV, or 35% of r²SCAN+rVV10's value. RPBE, without dispersion, has the opposite sign to r²SCAN+rVV10."}], "notes": ["No rate is given, since the barrier or the vibrations that were calculated don't support one."], "states": {"about": "All of these are r²SCAN+rVV10's, unless a key names another method. An atom's number is its place in the cell, and a bonded neighbour is any atom within about 1.3 times the sum of the covalent radii, which at a saddle can be a mere contact. Energies count from the surface before the step, with any arriving gas far away. An imaginary wavenumber is from DFT's curvature along a direction that the optimiser's model gave, so its size is roughly a lower limit. Stiff vibrations are the harmonic ones above 1300 cm⁻¹, of the atoms around the reacting bonds alone. A slab's gap and edges are those of the whole thin slab at its k-points, surface states and underside included, so they aren't the material's own. Where a molecule has no bound empty level, its LUMO is a state of its box. The dipole is the whole cell's, and is positive where its positive end is on top. Bader's charges are from VASP's smooth valence density, in basins that critic2 found, and in tests lay up to 0.23 e from those of our DFT code (about 6% of Si's, and 10% of H's). ", "in_order": [{"state": "the surface before the step", "is": "a minimum", "lengths_Å": {"Si79–N69": 1.7}, "bonded_neighbours_Å": {"N69": "Si79 1.70, Si51 1.74, Si81 1.74", "Si79": "F118 1.62, N69 1.70, N67 1.71, N65 1.71"}, "bader_charges_e": {"N69": -2.32, "Si79": 3.14}, "gap_eV": {"r²SCAN+rVV10": 4.27, "HSE06-D3(BJ)": 4.85}, "band_edges_from_the_vacuum_eV": {"r²SCAN+rVV10": {"highest_filled": -5.01, "lowest_empty": -0.74}, "HSE06-D3(BJ)": {"highest_filled": -5.67, "lowest_empty": -0.82}}, "dipole_e_Å": 0.5}, {"state": "the arriving gas", "is": "a molecule of H₂O", "lengths_Å": {"O119–H120": 0.96}, "stiff_vibrations_per_cm": [1629, 3778, 3882], "bonded_neighbours_Å": {"O119": "H120 0.96, H121 0.96", "H120": "O119 0.96"}, "bader_charges_e": {"O119": -1.25, "H120": 0.62}, "homo_lumo_gap_eV": {"r²SCAN+rVV10": 7.19, "HSE06-D3(BJ)": 7.95}}, {"state": "the path's start", "is": "a minimum", "energy_eV": -0.67, "lengths_Å": {"Si79–O119": 4.66, "N69–H120": 3.12, "O119–H120": 1.0, "Si79–N69": 1.7}, "stiff_vibrations_per_cm": [1657, 3075, 3834], "bonded_neighbours_Å": {"N69": "Si79 1.70, Si81 1.73, Si51 1.74", "Si79": "F118 1.62, N69 1.70, N67 1.71, N65 1.71", "O119": "H121 0.96, H120 1.00", "H120": "O119 1.00"}, "bader_charges_e": {"N69": -2.32, "Si79": 3.14, "O119": -1.33, "H120": 0.67, "sum over the atoms from the gas": -0.04}, "gap_eV": {"r²SCAN+rVV10": 3.95, "HSE06-D3(BJ)": 4.49}, "dipole_e_Å": 0.7}, {"state": "the saddle", "is": "a saddle", "energy_eV": 1.24, "lengths_Å": {"Si79–O119": 2.04, "N69–H120": 1.17, "O119–H120": 1.37, "Si79–N69": 1.83}, "angles_deg": {"H120–O119–Si79": 68, "N69–Si79–O119": 75, "O119–H120–N69": 135, "Si79–N69–H120": 80}, "imaginary_wavenumber_per_cm": 667, "stiff_vibrations_per_cm": [1451, 1870, 3814], "bonded_neighbours_Å": {"N69": "H120 1.17, Si81 1.77, Si51 1.81, Si79 1.83", "Si79": "F118 1.64, N67 1.73, N65 1.80, N69 1.83, O119 2.04", "O119": "H121 0.96, Si79 2.04", "H120": "N69 1.17"}, "bader_charges_e": {"N69": -2.17, "Si79": 3.14, "O119": -1.35, "H120": 0.54, "sum over the atoms from the gas": -0.19}, "gap_eV": {"r²SCAN+rVV10": 4.09, "HSE06-D3(BJ)": 4.69}, "dipole_e_Å": 0.56}, {"state": "intermediate 1", "is": "a minimum", "energy_eV": 1.04, "lengths_Å": {"Si79–O119": 1.77, "N69–H120": 1.03, "O119–H120": 1.97, "Si79–N69": 1.89}}, {"state": "the path's end", "is": "no minimum, but the point to which the atoms were dragged", "energy_eV": 1.34, "lengths_Å": {"Si79–O119": 1.63, "N69–H120": 1.02, "O119–H120": 2.06, "Si79–N69": 2.52}}]}, "structures": {"about": "Positions in Å of the reacting groups and the atoms that hold them, with the vacuum along +z. The minima and saddles are r²SCAN+rVV10's. The slab is periodic in its plane, so two bonded atoms may be printed a cell apart.", "the path's start": "Si51 1.68 11.83 11.30; N65 0.26 8.02 12.14; N67 2.96 8.87 12.34; N69 0.77 10.77 12.34; Si79 1.33 9.21 12.74; Si81 -0.85 11.12 12.84; F118 1.24 9.08 14.35; O119 0.85 13.31 14.90; H120 0.29 12.49 14.89; H121 1.26 13.36 15.77", "the saddle": "Si51 1.69 11.84 11.28; N65 0.34 8.12 12.09; N67 2.98 8.82 12.35; N69 0.79 10.85 12.50; Si79 1.43 9.21 13.01; Si81 -0.91 11.13 12.91; F118 0.92 8.60 14.45; O119 2.34 10.56 14.24; H120 1.37 11.15 13.47; H121 2.04 10.47 15.15"}, "run_times": ["search for the lowest product with the learned potential PET-MAD and D3(BJ) (121 atoms): 452 s on 16 vCPUs (Intel Xeon).", "search for the step's paths with the learned potential PET-MAD and D3(BJ) (121 atoms): 7,950 s on 16 vCPUs (AMD EPYC).", "starts for a second search with the learned potential PET-MAD and D3(BJ) (121 atoms): 605 s on 8 vCPUs (AMD EPYC).", "searches for saddles and their ends with a learned potential, and not DFT (121 atoms): 73 s on one shared H100.", "first guesses at the step's saddles with the learned potential PET-MAD and D3(BJ) (121 atoms): 472 s on 16 vCPUs (AMD EPYC).", "relaxations with a learned potential, and not DFT (121 atoms): 63 s on one shared H100.", "checks of the proposed structures with the learned potential PET-MAD and D3(BJ) (121 atoms): 24 s on 8 vCPUs (Intel Xeon).", "single points of a molecule or a capped cluster in HSE06-D3(BJ), ωB97M-V, r²SCAN+rVV10, in a triple-zeta basis, in PySCF, 4 runs (3 to 20 atoms): 12 to 169 s each on 8 vCPUs (AMD EPYC, Intel Xeon).", "CCSD(T) of a molecule or a capped cluster in a triple-zeta basis, with MP2 in a quadruple-zeta one, in PySCF, 3 runs (17 to 20 atoms): 223 to 684 s each on 16 vCPUs (AMD EPYC, Intel Xeon).", "CCSD(T) of a molecule or a capped cluster in a triple-zeta basis, with MP2 in a quadruple-zeta one, in PySCF (3 atoms): 6 s on 8 vCPUs (AMD EPYC)."]}